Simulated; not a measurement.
{"formula": "Dy2O3", "space_group": "P-3m1", "property": "point defect", "of": {"defect": "interstitial Li"}, "method": {"name": "HSE06 supercell at one k-point, with the atoms held where r²SCAN left them after a search in PBEsol, and corrected for its size", "program": "VASP 6.6.1, with our DFT code for the band gap and the permittivities, and pydefect 0.10.1 for the correction", "known_error": "This sort of defect wasn't checked systematically, but donors' levels deeper than 0.1 eV were 0.3 eV from measured ones on average, and anion vacancies' 0.5 eV."}, "notes": ["Charges from +1 to −1 were calculated, in a supercell of 70 atoms whose images lie 9.7 Å apart. There, at one mean-value k-point, away from Γ, VASP relaxed six defect structures with PBEsol, and then, with r²SCAN, the best at each charge that the defect held. A relaxation stops, often at its first step in the second functional, once it is predicted to gain under 4 meV more in the first or 8 meV in the second, and that gain is counted. One that runs out of steps may have up to 50 meV left. The size correction (after Kumagai and Oba) uses a static permittivity of 18.4 to 18.8 by axis.", "Only its likeliest places were calculated, so a lower one may have been missed. Only the nearest neighbours are listed, so longer bonds may be left out.", "The remaining notes are on the crystal's structure and ground state.", "Dy is calculated as trivalent, with its 4f electrons held in the core, so their moment and levels are left out. Its PAW file is pslibrary's, regenerated with an added f projector that was set by agreement with VASP.", "The gap in r²SCAN is usually too narrow, but the 4f levels that are left out, above all Pr's and Tb's, can really lie inside a wide gap, and make the real one narrower still."], "caution": "Some of these results are doubtful; see the notes after them.", "values": {"host_band_gap_eV": 5.75, "stable_charges": [1], "further_charges_may_be_stable": true, "transition_levels": []}, "structure": {"cell": {"a": 3.656, "c": 5.808}, "sites": [["Dy", "2d", "1/3", "2/3", 0.2491], ["O", "1a", 0, 0, 0], ["O", "2d", "1/3", "2/3", 0.6459]], "relaxed_in": "r²SCAN", "starting_structure": "a calculated one from the Open Quantum Materials Database"}, "ground_state": {"method": "r²SCAN", "program": "our DFT code", "energy_above_hull_meV_per_atom": 44, "magnetic_order_without_4f_moments": "none"}, "notes_on_the_results": {"notes": ["VASP then ran HSE06 on two of the defect's structures and on the perfect cell, with the atoms held. Those are the states that were stable in r²SCAN or might become so, and the hybrid hasn't tested any other charge. The valence-band top is the perfect cell's highest level, moved by r²SCAN's step from its k-point to the true top, and the gap of 5.7 eV is HSE06's by our DFT code. The 4f electrons of Dy are held in the core, so any band edge, level or trapping that they would bring is left out.", "The study in r²SCAN has these doubts. A charge more negative than 0 would be unusual for this defect, and isn't counted. Whether a charge more negative than +1 is stable isn't known, since that turns on an energy that this method can't give. The hybrid ran only on its structures, so a level beside a charge of −1 isn't settled here either.", "As the Fermi level rises through the gap, the defect's charge seems to go from +1 to −1. (+1/−1) isn't settled: at a charge of 0, the search for a trapped electron found only one that has at most a quarter of its orbital on any one atom, and whose depth this method can't give. Whatever that state's energy, the charges +1 and −1 cross 5.32 eV above the valence-band top and 0.43 eV below the conduction-band bottom, so the donor level is at least that deep. The charge of −1 may not be stable at all, since the state at a charge of 0 may lie lower.", "Counting from the valence-band top, the study from r²SCAN's energies, in the same gap, has (+1/−1) unsettled at 5.30 eV. Not all of that study's levels are settled.", "At a charge of +1, it has 6 O at 2.18 to 2.20 Å. At a charge of −1, it has 6 O at 2.09 to 2.21 Å.", "At a charge of −1 the defect has more electrons than its kind usually holds. The extra electrons may be trapped on the host's atoms beside it, and no run shows whether they would be lower if trapped far away.", "HSE06 often makes so wide a gap too narrow, by a few tenths of an eV or, in the widest, by over 2 eV, so levels may lie further from one edge or both than is given, and one just inside the true gap may be missed.", "The remaining notes are on the crystal's structure and ground state.", "The crystal lies 44 meV per atom above another structure of this formula, one from the Materials Project in space group Ia-3."]}, "run_times": {"this_property": ["Our DFT code, r²SCAN single point (5 atoms, 196 k-points): 5 s on 4 vCPUs (AMD EPYC).", "Our DFT code, HSE06 single point with band energies (5 atoms, 100 k-points, bands at 3 k-points): 19 s on 16 vCPUs (AMD EPYC).", "Our DFT code, r²SCAN single point with band energies (5 atoms, 320 k-points, bands at 4 k-points): 5 s on 4 vCPUs (AMD EPYC).", "Our DFT code, r²SCAN DFPT Γ-point phonons, permittivity and Born charges with their ground state (5 atoms, 196 k-points, 256-point k-mesh for the field's response in a reduced basis, 864-point k-mesh for the sum of the electric susceptibility): 90 s on 4 vCPUs (AMD EPYC).", "pydefect, finite-size charge corrections, 15 runs: 2 to 4 s each on 4 vCPUs, summing to 39 s.", "Its runs, timed or not, include those on the perfect crystal, and the semilocal search for the defect's structures."]}}